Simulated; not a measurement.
{"formula": "LaPtCuSi2", "space_group": "I-4m2", "property": "plasma frequency and Fermi velocity", "method": {"name": "r²SCAN", "program": "The DFT code and BoltzTraP2 26.3.1", "known_error": "In our tests on 28 metals, its plasma frequencies missed the measured ones by 13% in the median and were mostly too high, most of all in the magnets Fe and FeSn, at 1.7 and 2.6 times the measured."}, "notes": ["BoltzTraP2 interpolated the bands from 210 irreducible k-points. The sums over the Fermi surface are at 300 K, without spin–orbit coupling. The plasma frequency is Drude's, unscreened. All electrons are taken to have one mean free path λ, which isn't calculated. Correlations that make electrons heavier are left out."], "structure": {"cell": {"a": 4.212, "c": 9.989}, "sites": [["La", "2a", 0, 0, 0], ["Pt", "2c", 0, 0.5, 0.25], ["Cu", "2d", 0, 0.5, 0.75], ["Si", "4e", 0, 0, 0.3769]], "relaxed_in": "r²SCAN", "starting_structure": "a calculated one from the Alexandria database"}, "values": {"plasma_frequency_eV": 5.14, "rms_fermi_velocity_1e5_m_per_s": 7.01, "resistivity_times_mean_free_path_1e-16_ohm_m2": 13.3, "lowest_plasma_frequency_eV": 4.67, "highest_plasma_frequency_eV": 5.97, "resistivity_times_mean_free_path_along_best_axis_1e-16_ohm_m2": 9.93, "resistivity_times_mean_free_path_along_worst_axis_1e-16_ohm_m2": 16.1}, "ground_state": {"method": "r²SCAN", "program": "dft", "energy_above_hull_meV_per_atom": 34, "magnetic_order": "none"}, "notes_on_the_results": {"notes": ["The plasma frequency is 4.67 eV in the ab plane and 5.97 along c, with a root mean square of 5.14. On their own k-mesh, these sums have 0.37 states per eV and atom at the Fermi level.", "The resistivity times λ is 16.1 × 10⁻¹⁶ Ω m² in the ab plane and 9.93 along c, with a harmonic mean of 13.3."]}, "run_times": {"this_property": ["r²SCAN single point with band energies, 3 runs (5 atoms, 512 k-points): from 11 s (bands at 89 k-points) to 29 s (bands at 320 k-points) on 4 vCPUs (AMD EPYC), summing to 56 s.", "BoltzTraP2, band interpolation and Boltzmann transport, 2 runs (5 atoms, 3 bands): 6 s (89 irreducible k-points) and 6 s (210 irreducible k-points) on 4 vCPUs (Intel Xeon).", "Together these used 4.5 vCPU-minutes."]}}